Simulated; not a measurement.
{"formula": "NaYGeO4", "space_group": "Pnma", "property": "spin–orbit splittings at the band edges", "method": {"name": "r²SCAN with spin–orbit coupling", "program": "dft", "known_error": "In our tests on 11 semiconductors with no atom heavier than tellurium, r²SCAN's split-off energies were typically 5% under the measured ones (in Carrier and Wei, arXiv:cond-mat/0403409), while its gaps are usually too narrow, and its spin splittings have had only one test against measurement (Sakano et al., arXiv:1205.3005)."}, "notes": ["The bands, and so the gap, were made self-consistent with spin–orbit coupling, with no atom moved.", "The crystal has an inversion, which with time reversal keeps every level twofold, so no band's spins are split.", "Coordinates of k are in the reciprocal axes of the conventional cell.", "The remaining notes are on the crystal's structure and ground state.", "The gap in r²SCAN is typically 20 to 30% too narrow, by our tests."], "structure": {"cell": {"a": 11.407, "b": 6.445, "c": 5.262}, "sites": [["Na", "4a", 0, 0, 0], ["Y", "4c", 0.2226, 0.25, 0.4979], ["Ge", "4c", 0.4037, 0.25, 0.0569], ["O", "4c", 0.0461, 0.25, 0.3226], ["O", "4c", 0.3906, 0.25, 0.7297], ["O", "8d", 0.1726, 0.5423, 0.7098]], "relaxed_in": "r²SCAN", "starting_structure": "a calculated one from the Materials Project"}, "values": {"r²SCAN_gap_without_the_coupling_eV": 4.42, "r²SCAN_gap_with_the_coupling_eV": 4.42, "valence_top_at": "zone-boundary point k = (0.5, 0, 0.5)", "conduction_bottom_at": "Γ", "valence_spin_splitting_meV": 0, "valence_spin_splitting_coefficient_α_eV_Å": 0, "conduction_spin_splitting_meV": 0, "conduction_spin_splitting_coefficient_α_eV_Å": 0}, "ground_state": {"method": "r²SCAN", "program": "dft", "energy_above_hull_meV_per_atom": 0, "magnetic_order": "none"}, "notes_on_the_results": {"notes": ["Without the coupling, neither edge is a threefold level that lies clear of the other bands, so no split-off energy is given."]}, "run_times": {"this_property": ["r²SCAN+SOC single point with band energies (28 atoms, 24 k-points, with a search for the band edges over many further k-points): 26 s on 16 vCPUs (AMD EPYC)."]}}